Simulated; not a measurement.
{"formula": "Co5PtAl6", "space_group": "Cmmm", "property": "magnetic ground state among collinear orders", "method": {"name": "r²SCAN", "program": "dft", "known_error": "On metals of V to Ni other than oxides and halides in our tests, it told rightly whether a magnet has a net moment or is an antiferromagnet in 82 of 96, made strong magnets' net moments 14% too large on average, and gave moments to 13 of 22 that have no magnetic order. Its competing phases and elements may have used any of our builds. Put on one zero, their energies agreed within 0.13 meV per atom in nine of ten, but about one magnetic run in fifty ended in another state."}, "notes": ["The moments are spins alone, and a site's is that within a sphere whose radius is about 0.4 of its atom's shortest bond.", "A label such as Co1 counts that element's sites, in the structure's order.", "The values with spin–orbit coupling rest on a further run, with no atom moved and the spins started along c. All the others leave it out.", "The polarisation is averaged over about 0.1 eV.", "Moments that are too large can reverse the polarisation's sign, as they do in iron.", "r²SCAN puts the magnetic metals Cr, Fe and Co too low in energy beside many of their compounds, so one that has been made can seem unstable, most of all where that element is among its competing phases.", "In our tests r²SCAN made most magnetic metals' net moments too large, a few by over half. A weak moment can be several times too large, and even a large one may not be real."], "caution": "Some of these results are doubtful; see the notes after them.", "structure": {"cell": {"a": 4.1, "b": 12.299, "c": 5.703}, "sites": [["Co", "2a", 0, 0, 0], ["Co", "4i", 0, 0.334, 0], ["Co", "4j", 0, 0.3347, 0.5], ["Pt", "2d", 0, 0, 0.5], ["Al", "4l", 0, 0.5, 0.236], ["Al", "8n", 0, 0.1716, 0.2436]], "relaxed_in": "r²SCAN", "starting_structure": "a calculated one from the Alexandria database"}, "values": {"magnetic_order": "ferrimagnetic", "kind_of_order_is_decided_in_this_method": true, "net_moment_μB_per_formula_unit": 0.14, "magnetisation_T": 0.011, "site_moments_μB": {"Co1": 0.99, "Co2": 0.6, "Co3": -0.98, "Pt": -0.04}, "spin_polarisation_at_fermi_level_percent": 4, "with_spin_orbit": {"sizes_of_spin_moments_μB": {"Co": {"from": 0.6, "to": 0.98}}, "net_spin_moment_μB_per_formula_unit": 0.15}, "without_it_on_the_same_k_points": {"sizes_of_spin_moments_μB": {"Co": {"from": 0.6, "to": 0.98}}, "net_spin_moment_μB_per_formula_unit": 0.16}, "list_of_orders": [{"order": "the ground state's order (spins opposed in none of the Co1–Co2 pairs at 2.86 Å, all of the Co2–Co3 pairs at 2.89 Å and none of the Co3–Co3 pairs at 2.89 Å)", "energy_meV_per_magnetic_atom": -33}, {"order": "spins opposed in half of the Co1–Co2 pairs at 2.86 Å, none of the Co2–Co3 pairs at 2.89 Å and half of the Co3–Co3 pairs at 2.89 Å", "energy_meV_per_magnetic_atom": -26}, {"order": "spins opposed in half of the Co3–Co3 pairs at 2.89 Å (1.0 μB on only 3/5 of the Co)", "energy_meV_per_magnetic_atom": -8.2}, {"order": "parallel spins (0.6 μB on Co)", "energy_meV_per_magnetic_atom": 0}, {"order": "spins opposed in all of the Co1–Co2 pairs at 2.86 Å, none of the Co2–Co3 pairs at 2.89 Å and all of the Co3–Co3 pairs at 2.89 Å", "energy_meV_per_magnetic_atom": 8.9}]}, "ground_state": {"method": "r²SCAN", "program": "dft", "energy_above_hull_meV_per_atom": 6}, "notes_on_the_results": {"notes": ["By their coarse meshes of k-points, the list's energies can be several meV off.", "Spins are opposed in all of the Co2–Co3 pairs at 2.85 Å and in none of the Co1–Co2 pairs at 2.89 Å.", "This is the lowest state found from 30 collinear starts. The list's distances and energies, per Co, are from rougher runs with fewer k-points, on the structure relaxed from parallel spins. With the two compared states relaxed and with the full k-points, this state lies 37 meV per Co below parallel spins. The list leaves out further states, from +2.0 up."]}}